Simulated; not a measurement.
{"formula": "Rb2TiSeS2", "space_group": "P-1", "property": "spin–orbit splittings at the band edges", "method": {"name": "r²SCAN with spin–orbit coupling", "program": "dft", "known_error": "In our tests on 11 semiconductors with no atom heavier than tellurium, r²SCAN's split-off energies were typically 5% under the measured ones (in Carrier and Wei, arXiv:cond-mat/0403409), while its gaps are usually too narrow, and its spin splittings have had only one test against measurement (Sakano et al., arXiv:1205.3005)."}, "notes": ["The bands, and so the gap, were made self-consistent with spin–orbit coupling, with no atom moved.", "The crystal has an inversion, which with time reversal keeps every level twofold, so no band's spins are split.", "Coordinates of k are in the reciprocal axes of the conventional cell.", "The remaining notes are on the crystal's structure and ground state.", "The gap in r²SCAN+rVV10 is typically 20 to 30% too narrow, by our tests."], "structure": {"cell": {"a": 6.978, "b": 7.488, "c": 8.605, "alpha": 73.34, "beta": 70.49, "gamma": 67.36}, "sites": [["Rb", "2i", 0.0885, 0.1829, 0.1467], ["Rb", "2i", 0.3615, 0.5433, 0.301], ["Ti", "2i", 0.371, 0.0527, 0.6796], ["Se", "2i", 0.1545, 0.3704, 0.7265], ["S", "2i", 0.2918, 0.9404, 0.489], ["S", "2i", 0.3841, 0.8326, 0.9111]], "relaxed_in": "r²SCAN+rVV10", "starting_structure": "a calculated one from the Open Quantum Materials Database"}, "values": {"r²SCAN_gap_without_the_coupling_eV": 1.6, "r²SCAN_gap_with_the_coupling_eV": 1.59, "valence_top_at": "near k = (0.29, 0.5, −0.25)", "conduction_bottom_at": "Γ", "valence_spin_splitting_meV": 0, "valence_spin_splitting_coefficient_α_eV_Å": 0, "conduction_spin_splitting_meV": 0, "conduction_spin_splitting_coefficient_α_eV_Å": 0}, "ground_state": {"method": "r²SCAN+rVV10", "program": "dft", "energy_above_hull_meV_per_atom": 41, "magnetic_order": "none"}, "notes_on_the_results": {"notes": ["Without the coupling, neither edge is a threefold level that lies clear of the other bands, so no split-off energy is given.", "The remaining notes are on the crystal's structure and ground state.", "The crystal lies 41 meV per atom above another structure of this formula, one built by analogy with a form of Rb₂TiTeS₂, in space group Cmcm."]}, "run_times": {"this_property": ["r²SCAN single point (12 atoms, 36 k-points): 10 s on 4 vCPUs (Intel Xeon).", "r²SCAN single point (12 atoms, 120 k-points): 12 s on 16 vCPUs (Intel Xeon).", "r²SCAN single point with band energies, 2 runs (12 atoms, 36 k-points): 12 s (bands at 125 k-points) and 12 s (bands at 52 k-points) on 16 vCPUs (Intel Xeon).", "r²SCAN+SOC single point with band energies (12 atoms, 36 k-points, with a search for the band edges over many further k-points): 21 s on 16 vCPUs (Intel Xeon).", "Together these used 16 vCPU-minutes."]}}